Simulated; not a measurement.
{"formula": "VMnRuIr", "space_group": "F-43m", "property": "magnetic ground state among collinear orders", "method": {"name": "r²SCAN", "program": "dft", "known_error": "On metals of V to Ni other than oxides and halides in our tests, it told rightly whether a magnet has a net moment or is an antiferromagnet in 82 of 96, made strong magnets' net moments 14% too large on average, and gave moments to 13 of 22 that have no magnetic order. Its competing phases and elements may have used any of our builds. Put on one zero, their energies agreed within 0.13 meV per atom in nine of ten, but about one magnetic run in fifty ended in another state."}, "notes": ["The moments are spins alone, and a site's is that within a sphere whose radius is about 0.4 of its atom's shortest bond.", "The values with spin–orbit coupling rest on a further run, with no atom moved and the spins started along c. All the others leave it out.", "Plain r²SCAN's moments in the antiferromagnetic metals that we tested were about right where the measured ones are large, but 1 to 2 μB too high where those are about 2 μB or less. Plain r²SCAN also gives moments, small or large, to many metals that have no magnetic order."], "caution": "Some of these results are doubtful; see the notes after them.", "values": {"magnetic_order": "antiferromagnetic", "kind_of_order_is_decided_in_this_method": false, "net_moment_μB_per_formula_unit": 0.0, "site_moments_μB": {"V": [0.34, -0.34, 0.04, -0.04], "Mn": [3.78, -3.78], "Ru": [0.4, -0.4, 0.18, -0.18], "Ir": [0.31, -0.31, 0.15, -0.15]}, "with_spin_orbit": {"sizes_of_spin_moments_μB": {"V": {"from": 0.04, "to": 0.34}, "Mn": 3.77, "Ru": {"from": 0.19, "to": 0.4}, "Ir": {"from": 0.14, "to": 0.29}}}, "without_it_on_the_same_k_points": {"sizes_of_spin_moments_μB": {"V": {"from": 0.04, "to": 0.33}, "Mn": 3.78, "Ru": {"from": 0.19, "to": 0.4}, "Ir": {"from": 0.15, "to": 0.31}}}, "list_of_orders": [{"order": "the ground state's order (spins opposed in 1/4 of the Mn–Mn pairs at 4.26 Å and half at 6.03 Å)", "energy_meV_per_magnetic_atom": -2.5}, {"order": "parallel spins", "energy_meV_per_magnetic_atom": 0}, {"order": "spins opposed in half of the Mn–Mn pairs at 4.26 Å and all at 6.03 Å", "energy_meV_per_magnetic_atom": 29}, {"order": "spins opposed in 2/3 of the Mn–Mn pairs at 4.26 Å and 1/3 at 6.03 Å", "energy_meV_per_magnetic_atom": 48}]}, "structure": {"cell": {"a": 6.025}, "sites": [["V", "4a", 0, 0, 0], ["Mn", "4b", 0.5, 0.5, 0.5], ["Ru", "4c", 0.25, 0.25, 0.25], ["Ir", "4d", 0.75, 0.75, 0.75]], "relaxed_in": "r²SCAN", "starting_structure": "a calculated one from the Alexandria database"}, "ground_state": {"method": "r²SCAN", "program": "dft", "energy_above_hull_meV_per_atom": 8}, "notes_on_the_results": {"notes": ["By their coarse meshes of k-points, the list's energies can be several meV off.", "The magnetic order is undecided, since the lowest states are too close to rank with confidence. One of them has a net moment of 4.8 μB per formula unit, and the values are for another. Spins are opposed in 1/4 of the Mn–Mn pairs at 4.26 Å and in half at 6.02 Å. The spins form (111) layers 3.5 Å apart, two up and two down.", "This is the lowest state found from six collinear starts. The list's distances and energies, per Mn, are from rougher runs with fewer k-points, on the structure relaxed from parallel spins. With the two compared states relaxed and with the full k-points, this state lies 2.8 meV per Mn below parallel spins. The list leaves out further states, from +58 up.", "By our own fit to the orders' energies, the couplings compete. So a non-collinear order, which this search leaves out, may be lower.", "In its magnetic order, a distortion shifts atoms by up to 0.02 Å, which is averaged out in the structure that is given."]}}